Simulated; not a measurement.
{"formula": "Tl3PbBr5", "space_group": "P2_12_12_1", "property": "relaxed structure and formation energy", "method": {"name": "r²SCAN+rVV10", "program": "dft"}, "notes": ["A learned potential took the relaxation's first steps, and DFT finished it. No distortion of lower symmetry was looked for, except any that an order of spins or orbitals brings, so the crystal may be unstable against one.", "The values with spin–orbit coupling rest on a further run, with no atom moved. All the others leave it out. In our tests on four compounds of Pb, formation energies lay 0.12 eV per atom below measured enthalpies on average without the coupling, and 0.03 below with it.", "The hull is built from a list of measured and predicted phases of these elements, in the same method. Most of those were relaxed by a learned potential and then loosely by DFT, which in a few left the potential's cell as it was.", "Without spin–orbit coupling, which lowers free atoms of Tl, Pb, Bi and Po, the cohesive energy is too high.", "A label such as Tl1 counts that element's sites, in the structure's order.", "The formation energy is relative to hcp Tl, fcc Pb and solid Br₂.", "Without spin–orbit coupling, the gap in r²SCAN+rVV10 of a halide of Tl or Pb is typically about 10% too narrow.", "With spin–orbit coupling a gap in r²SCAN+rVV10 is usually too narrow, so it needn't be nearer the real one than the gap without."], "caution": "Some of these results are doubtful; see the notes after them.", "values": {"formation_energy_eV_per_atom": -1.0, "energy_above_hull_meV_per_atom": 0, "cohesive_energy_eV_per_atom": 2.95, "band_gap_eV": 3.27, "gap_is_direct": true, "least_direct_gap_eV": 3.27, "density_g_per_cm3": 6.98, "volume_Å3_per_atom": 32.26, "magnetic_order": "none", "formation_energy_with_spin_orbit_eV_per_atom": -0.912, "band_gap_with_spin_orbit_eV": 2.71, "least_direct_gap_with_spin_orbit_eV": 2.71, "dimensions_of_bonding": 3, "is_polar": false, "nearest_neighbours_Å": {"Pb–Br": 2.93, "Tl–Br": 3.19}, "neighbours": {"Tl1": "8 Br at 3.26 to 3.66 Å and 1 Tl at 3.54 Å", "Tl2": "7 Br at 3.25 to 3.50 Å", "Tl3": "8 Br at 3.19 to 3.60 Å and 1 Tl at 3.54 Å", "Pb": "7 Br at 2.93 to 3.26 Å", "Br1, Br3 and Br5": "1 Pb at 2.93 to 3.12 Å and 5 Tl at 3.19 to 3.66 Å", "Br2 and Br4": "2 Pb at 3.02 to 3.26 Å and 4 Tl at 3.26 to 3.49 Å"}, "lowest_mixture_of_other_formulas": [{"formula": "TlBr", "space_group": "Pm-3m", "share_of_atoms": 0.556, "formation_energy_eV_per_atom": -0.954, "structure_is_from": "the Materials Project"}, {"formula": "TlPb2Br5", "space_group": "P2_1/c", "share_of_atoms": 0.444, "formation_energy_eV_per_atom": -1.051, "structure_is_from": "the Materials Project"}], "energy_above_that_mixture_meV_per_atom": -3}, "measured": ["Measured at an unlisted temperature: a = 8.532 Å, b = 9.063 Å and c = 15.399 Å (Keller, Zeitschrift für anorganische und allgemeine Chemie 482, 154, 1981; COD 1527625). The relaxed volume is 2.5% smaller. In the measured cell, the relaxed fractional coordinates put every atom within 0.07 Å of its measured place.", "Measured: density 6.8 g/cm³ (orthorhombic).", "Measured: volume 33.08 Å³/atom (diffraction)."], "structure": {"cell": {"a": 8.441, "b": 9.02, "c": 15.251}, "sites": [["Tl", "4a", 0.0618, 0.0926, 0.2878], ["Tl", "4a", 0.0811, 0.1694, 0.9782], ["Tl", "4a", 0.2204, 0.705, 0.054], ["Pb", "4a", 0.0723, 0.5394, 0.7948], ["Br", "4a", 0.0821, 0.9985, 0.521], ["Br", "4a", 0.0816, 0.8518, 0.8665], ["Br", "4a", 0.1031, 0.4445, 0.3897], ["Br", "4a", 0.2287, 0.2107, 0.7756], ["Br", "4a", 0.2381, 0.3416, 0.1505]], "relaxed_in": "r²SCAN+rVV10", "before_relaxation": {"source": "a measured one from the Crystallography Open Database", "space_group": "P2_12_12_1", "cell": {"a": 8.532, "b": 9.063, "c": 15.399}, "sites": [["Tl", "4a", 0.0619, 0.089, 0.2869], ["Tl", "4a", 0.0884, 0.1693, 0.978], ["Tl", "4a", 0.2237, 0.7068, 0.0527], ["Pb", "4a", 0.076, 0.5436, 0.7945], ["Br", "4a", 0.079, 0.996, 0.5217], ["Br", "4a", 0.083, 0.851, 0.8666], ["Br", "4a", 0.103, 0.445, 0.3903], ["Br", "4a", 0.229, 0.214, 0.7739], ["Br", "4a", 0.243, 0.344, 0.1507]]}}, "notes_on_the_results": {"notes": ["Through its 8 Br, Tl1 shares faces with 5 Tl and 2 Pb, edges with 3 Tl and 1 Pb, and corners with 7 Tl and 3 Pb. Through its 7 Br, Tl2 shares faces with 3 Tl and 1 Pb, edges with 5 Tl and 1 Pb, and corners with 7 Tl and 4 Pb. Through its 8 Br, Tl3 shares faces with 6 Tl and 3 Pb, edges with 2 Tl, and corners with 6 Tl and 2 Pb. Through its 7 Br, Pb shares faces with 6 Tl, edges with 2 Tl and 2 Pb, and corners with 9 Tl.", "Another structure of this formula, one from the Materials Project in space group P4_1, lies 7 meV per atom above the crystal.", "The relaxed crystal is itself among the listed phases, one from the Materials Project, and the Materials Project or the COD lists a sample in its space group.", "No moments survive from a start with parallel spins.", "The band gap is direct, at a point near k = (0.36, 0.39, 0). Here k is in the reciprocal axes of the conventional cell.", "Its band edges weren't searched for again with spin–orbit coupling, so its gap with that may be too wide."], "on_the_method": {"known_error": "On compounds with a large volume per atom in our tests, it missed measured formation enthalpies by 0.06 eV per atom and volumes by 1.7% on average. Its competing phases and elements may have used any of our builds. Put on one zero, their energies agreed within 0.13 meV per atom in nine of ten, but about one magnetic run in fifty ended in another state."}}, "run_times": {"relaxation_and_ground_state": ["The learned potential PET-MAD, first guess at the structure, which DFT may not use (36 atoms): 9 s on 4 vCPUs (AMD EPYC).", "r²SCAN+rVV10 single point (36 atoms, 8 k-points, spin-polarised): 22 s on 16 vCPUs (AMD EPYC).", "r²SCAN+rVV10 single point (36 atoms, 8 k-points): 27 s on 4 vCPUs (AMD EPYC).", "r²SCAN+rVV10 relaxation, 2 runs (36 atoms): 28 s (8 k-points, 7 steps) and 28 s (36 k-points, 2 steps) on 16 vCPUs (AMD EPYC).", "r²SCAN+rVV10 single point with band energies, 4 runs (36 atoms, 8 k-points): from 24 s (bands at 10 k-points) to 76 s (bands at 42 k-points) on 16 vCPUs (AMD EPYC), summing to 3.4 min.", "r²SCAN+rVV10+SOC single point with band energies (36 atoms, 8 k-points, bands at 13 k-points): 84 s on 16 vCPUs (AMD EPYC).", "Together these used 1.7 vCPU-hours."]}}